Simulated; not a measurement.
{"material": "amorphous SiO₂/largely crystalline HfO₂ with an oxide layer of 50% Ca and 50% Ga", "family": "dipole layers between amorphous silica and largely crystalline hafnia", "design": {"dopant": "Ca", "codopant": "Ga", "share": 50}, "added_cations_1e14_per_cm2": {"Ca": 3.63, "Ga": 3.63}, "method": "Learned potentials made this structure. NEP89 quenched the two films, and PET-MAD relaxed them, and then, with every mass set to 25 u, melted the middle of the stack at 5000 K, held it at 3200 K for 4.5 ps, cooled it to 1400 K in 9 ps and then to 100 K, and relaxed it. r²SCAN at 500 eV (PAW, Γ point, dipole correction) then relaxed it for up to 12 steps, towards 0.12 eV/Å. Atoms tagged 0 stayed where the potentials put them, and those tagged 2 moved as one body. The undoped stacks' and crystalline oxides' values were calculated beforehand in the DFT code, with the same PAW files. A threshold shift is the vacuum step of a blank, which is the same stack with a layer of HfO₂, less this stack's.", "check_against_measurements": "This method missed its check: for six elements, differences between mean shifts were 0.32 V off, where 0.25 was allowed and predicting no change gives 0.44. That supports a large change's direction, and not its size. The other quantities are unchecked. No measured shift was compared for Ca. No measured shift was compared for Ga.", "limits": "There is no silicon channel, gate metal or fixed charge, and the layer was put at the interface by hand. The potentials have no explicit long-range electrostatics. PET-MAD's energies favour large dipoles more than r²SCAN's do, so it probably exaggerates differences between layers. The slab's free faces can set its gap. The melt's height is fixed by an assumed volume for each oxide, which the added thickness mostly repeats.", "note": "This is one small glass. Its step scatters from glass to glass by 0.6 to 1.2 V, depending on the layer, so only the mean of many is a prediction. A state's shares are as the DFT code divides it among the atoms, and another division would give other shares.", "zero_of_the_shifts": "The blank only adds HfO₂ to HfO₂, which should shift nothing, yet its vacuum step lies 0.26 ± 0.05 V from that of the stack with no layer, for an unknown cause. So the zero of these shifts is unsure by about that much, and those from the blank were mostly more negative than the measured ones.", "threshold_shift_of_all_cells_V": {"mean": -0.454, "standard_error": 0.081, "cells": 127, "mean_from_the_stack_with_no_layer": -0.193}, "r2SCAN": {"vacuum_step_hafnia_less_silica_eV": -0.867, "slab_gap_eV": 4.336, "highest_filled_state_shares": {"O": 0.94, "Si": 0.0, "Hf": 0.03, "Ca": 0.01, "Ga": 0.02}, "lowest_empty_state_shares": {"O": 0.61, "Si": 0.08, "Hf": 0.11, "Ca": 0.06, "Ga": 0.14}, "threshold_shift_V": -0.726, "largest_force_left_eV_per_angstrom": 0.067, "dopants": {"Ca": {"effective_coordination_number": 4.91, "oxygen_bond_angstrom": 2.35, "share_of_its_oxygens_on_Si": 0.42, "share_of_its_oxygens_on_Hf": 0.68}, "Ga": {"effective_coordination_number": 4.06, "oxygen_bond_angstrom": 1.871, "share_of_its_oxygens_on_Si": 0.31, "share_of_its_oxygens_on_Hf": 0.54}}, "Si_O_Si_bridges": 44, "oxygens_on_one_Si": 8, "O_O_bonds": 0}, "structure_from_the_learned_potentials": {"cell_angstrom": [10.5, 10.5, 28.0], "elements": "O O O Si O O Si O O Si Si Si O O Si Si O Si O Si O Si Si Si O O Si O Si O O O Si Si O O Si O O Si O O Si O O O O O O O O O O Si O Si Si O O Si O O O O O O O O Si O O O O O O O Hf Hf Hf Hf Hf Hf O Hf O Hf O O O O Hf O Hf O O O Hf O O Hf O O O O O O Hf Hf O O O O Hf Hf O O O O O O O O O O Hf O O O O O Hf Hf Hf Hf O Hf O Hf O O O O O Hf O O Ca Ca O O Ga O O Ca O O Ga Ca Ga Ga O O", "tags": "100100001000001110111101111100100010100001000010111100110001100001110101211222212111111212221122221122111111212121212111212221212211222212121221111111111111111111", "positions_angstrom": [[2.784, 0.983, 15.24], [1.394, 6.51, 7.304], [8.62, 4.161, 5.046], [0.726, 6.555, 10.828], [8.257, 10.079, 8.586], [5.277, 7.773, 5.518], [3.845, 8.242, 6.086], [9.301, 0.424, 6.484], [4.928, 8.401, 9.936], [4.896, 7.31, 8.796], [1.675, 0.043, 8.672], [8.517, 4.153, 8.174], [9.757, 8.275, 7.218], [2.667, 0.768, 7.635], [8.352, 10.078, 10.2], [7.151, 2.423, 10.884], [5.821, 2.094, 11.803], [6.628, 7.547, 6.372], [4.439, 5.905, 9.521], [3.816, 1.086, 13.964], [4.103, 2.015, 9.878], [7.554, 7.887, 12.283], [4.367, 3.67, 6.089], [4.938, 6.733, 13.627], [9.852, 9.697, 10.614], [10.107, 5.54, 11.468], [8.562, 5.148, 11.084], [1.094, 7.976, 11.582], [2.022, 5.938, 5.921], [6.277, 7.185, 7.939], [7.394, 9.029, 11.071], [3.202, 4.806, 5.954], [3.911, 0.792, 6.624], [8.727, 9.536, 7.135], [6.506, 2.76, 9.412], [3.847, 7.892, 7.69], [0.805, 9.578, 11.312], [3.892, 2.138, 5.666], [4.679, 3.568, 7.678], [0.535, 7.675, 8.024], [0.061, 2.708, 6.215], [8.003, 3.66, 11.536], [7.195, 4.681, 5.716], [7.486, 8.92, 6.304], [1.434, 8.998, 8.268], [0.747, 5.16, 5.204], [8.707, 8.417, 13.268], [3.81, 9.864, 5.843], [0.08, 7.023, 9.425], [7.976, 1.064, 10.669], [6.138, 7.896, 13.183], [3.315, 1.911, 12.57], [7.202, 4.192, 7.254], [10.064, 4.243, 5.866], [7.692, 6.388, 11.68], [3.719, 5.646, 10.949], [5.148, 2.332, 8.607], [7.341, 6.294, 5.655], [0.371, 0.977, 8.47], [4.27, 2.563, 11.425], [1.879, 10.361, 10.325], [2.702, 7.331, 5.332], [9.688, 4.899, 7.317], [8.979, 2.593, 8.291], [5.714, 4.137, 5.238], [2.11, 5.738, 10.747], [4.096, 4.149, 11.431], [8.371, 5.043, 9.492], [9.943, 1.676, 7.339], [4.166, 6.6, 12.184], [5.21, 1.019, 7.62], [3.854, 7.27, 14.728], [10.188, 0.885, 22.954], [10.17, 9.697, 19.305], [2.176, 2.101, 17.621], [1.438, 3.278, 20.938], [3.191, 4.695, 21.419], [1.438, 2.033, 22.526], [8.444, 7.277, 22.529], [10.333, 5.981, 16.709], [6.69, 4.696, 21.418], [8.563, 3.024, 18.834], [1.408, 9.85, 17.18], [8.579, 8.297, 18.822], [1.425, 4.84, 17.301], [3.195, 0.425, 17.366], [6.808, 7.209, 18.984], [8.45, 8.527, 20.946], [10.127, 4.76, 15.154], [1.44, 5.806, 21.139], [10.191, 9.942, 21.432], [1.442, 8.527, 20.946], [1.361, 3.464, 18.835], [1.341, 7.108, 15.95], [10.194, 8.574, 22.908], [3.19, 8.576, 22.902], [8.44, 2.03, 22.524], [3.188, 3.328, 22.894], [7.288, 3.207, 14.88], [6.876, 5.727, 17.591], [10.189, 3.326, 22.899], [4.939, 0.557, 21.135], [8.372, 9.673, 17.421], [6.592, 9.678, 19.296], [4.838, 9.56, 17.294], [2.99, 7.347, 18.334], [4.926, 8.209, 18.722], [3.179, 6.241, 16.424], [4.941, 5.81, 21.131], [8.087, 0.792, 13.291], [6.687, 3.327, 22.89], [3.295, 4.164, 19.274], [3.188, 9.944, 21.428], [6.582, 0.482, 17.719], [3.194, 6.133, 22.947], [6.743, 2.009, 19.182], [8.442, 0.554, 21.14], [10.13, 4.441, 19.372], [5.751, 5.449, 14.148], [3.528, 4.492, 15.517], [3.189, 0.887, 22.95], [4.801, 1.615, 17.668], [1.437, 0.555, 21.141], [4.937, 3.284, 20.935], [6.689, 9.945, 21.427], [10.307, 1.985, 18.636], [6.691, 6.134, 22.946], [5.115, 6.71, 17.176], [8.445, 3.278, 20.938], [8.442, 5.807, 21.135], [9.961, 0.55, 17.054], [5.129, 3.253, 18.792], [4.938, 2.033, 22.52], [4.943, 7.28, 22.525], [10.19, 6.132, 22.951], [10.191, 4.693, 21.423], [8.219, 1.686, 17.241], [1.441, 7.278, 22.53], [6.733, 4.56, 19.284], [6.692, 8.576, 22.899], [3.119, 9.852, 19.25], [4.941, 8.532, 20.943], [6.687, 0.887, 22.948], [1.402, 8.566, 18.807], [8.36, 6.971, 16.829], [0.686, 10.201, 12.807], [1.661, 3.174, 15.529], [1.775, 9.115, 14.734], [5.715, 4.107, 17.003], [10.349, 7.253, 18.486], [8.942, 3.41, 15.63], [5.056, 2.094, 14.455], [10.209, 2.034, 15.69], [5.046, 9.604, 11.596], [6.626, 0.127, 15.69], [8.574, 4.397, 17.267], [9.479, 10.215, 13.596], [7.759, 8.697, 15.418], [6.911, 1.448, 14.502], [5.347, 3.926, 15.152], [9.965, 9.815, 15.309], [4.053, 10.087, 13.507]]}, "structure_after_r2SCAN": {"cell_angstrom": [10.5, 10.5, 28.0], "elements": "O O O Si O O Si O O Si Si Si O O Si Si O Si O Si O Si Si Si O O Si O Si O O O Si Si O O Si O O Si O O Si O O O O O O O O O O Si O Si Si O O Si O O O O O O O O Si O O O O O O O Hf Hf Hf Hf Hf Hf O Hf O Hf O O O O Hf O Hf O O O Hf O O Hf O O O O O O Hf Hf O O O O Hf Hf O O O O O O O O O O Hf O O O O O Hf Hf Hf Hf O Hf O Hf O O O O O Hf O O Ca Ca O O Ga O O Ca O O Ga Ca Ga Ga O O", "tags": "100100001000001110111101111100100010100001000010111100110001100001110101211222212111111212221122221122111111212121212111212221212211222212121221111111111111111111", "positions_angstrom": [[2.992, 1.018, 15.169], [1.394, 6.51, 7.304], [8.62, 4.161, 5.046], [0.77, 6.535, 10.816], [8.257, 10.079, 8.586], [5.277, 7.773, 5.518], [3.845, 8.242, 6.086], [9.301, 0.424, 6.484], [4.94, 8.4, 9.932], [4.896, 7.31, 8.796], [1.675, 0.043, 8.672], [8.517, 4.153, 8.174], [9.757, 8.275, 7.218], [2.667, 0.768, 7.635], [8.439, 10.114, 10.184], [7.201, 2.435, 10.844], [5.875, 2.059, 11.745], [6.628, 7.547, 6.372], [4.447, 5.903, 9.494], [4.018, 1.147, 13.908], [4.115, 2.016, 9.872], [7.642, 7.936, 12.235], [4.367, 3.67, 6.089], [5.057, 6.813, 13.556], [9.938, 9.722, 10.58], [10.15, 5.518, 11.452], [8.596, 5.166, 11.069], [1.15, 7.966, 11.535], [2.022, 5.938, 5.921], [6.277, 7.185, 7.939], [7.473, 9.065, 11.019], [3.202, 4.806, 5.954], [3.911, 0.792, 6.624], [8.727, 9.536, 7.135], [6.52, 2.764, 9.385], [3.847, 7.892, 7.69], [0.89, 9.568, 11.277], [3.892, 2.138, 5.666], [4.679, 3.568, 7.678], [0.535, 7.675, 8.024], [0.061, 2.708, 6.215], [8.022, 3.681, 11.509], [7.195, 4.681, 5.716], [7.486, 8.92, 6.304], [1.434, 8.998, 8.268], [0.747, 5.16, 5.204], [8.805, 8.472, 13.205], [3.81, 9.864, 5.843], [0.103, 6.999, 9.419], [8.06, 1.108, 10.613], [6.217, 7.98, 13.087], [3.391, 1.97, 12.573], [7.202, 4.192, 7.254], [10.064, 4.243, 5.866], [7.763, 6.437, 11.636], [3.766, 5.652, 10.941], [5.148, 2.332, 8.607], [7.341, 6.294, 5.655], [0.371, 0.977, 8.47], [4.331, 2.58, 11.404], [1.953, 10.367, 10.296], [2.702, 7.331, 5.332], [9.688, 4.899, 7.317], [8.979, 2.593, 8.291], [5.714, 4.137, 5.238], [2.152, 5.711, 10.756], [4.2, 4.163, 11.401], [8.379, 5.055, 9.48], [9.943, 1.676, 7.339], [4.228, 6.606, 12.157], [5.21, 1.019, 7.62], [4.0, 7.362, 14.666], [10.431, 0.984, 22.809], [10.404, 9.797, 19.149], [2.403, 2.187, 17.495], [1.682, 3.377, 20.793], [3.434, 4.794, 21.275], [1.682, 2.132, 22.381], [8.688, 7.376, 22.384], [10.542, 6.056, 16.596], [6.934, 4.795, 21.274], [8.798, 3.119, 18.697], [1.634, 9.927, 17.044], [8.808, 8.377, 18.695], [1.67, 4.93, 17.159], [3.421, 0.512, 17.258], [7.041, 7.296, 18.848], [8.693, 8.626, 20.802], [10.372, 4.837, 15.03], [1.684, 5.905, 20.994], [10.435, 10.04, 21.287], [1.685, 8.626, 20.801], [1.603, 3.56, 18.697], [1.539, 7.195, 15.868], [10.438, 8.672, 22.764], [3.433, 8.674, 22.757], [8.683, 2.129, 22.379], [3.432, 3.427, 22.75], [7.504, 3.307, 14.739], [7.097, 5.816, 17.455], [10.432, 3.425, 22.755], [5.183, 0.656, 20.991], [8.571, 9.755, 17.308], [6.818, 9.764, 19.17], [5.073, 9.64, 17.168], [3.216, 7.429, 18.228], [5.162, 8.294, 18.594], [3.366, 6.297, 16.354], [5.185, 5.909, 20.986], [8.28, 0.872, 13.193], [6.931, 3.426, 22.745], [3.536, 4.272, 19.123], [3.431, 10.042, 21.284], [6.802, 0.584, 17.614], [3.438, 6.232, 22.803], [6.98, 2.107, 19.053], [8.685, 0.652, 20.995], [10.369, 4.549, 19.207], [5.933, 5.561, 14.058], [3.739, 4.573, 15.402], [3.433, 0.986, 22.806], [5.013, 1.702, 17.575], [1.681, 0.654, 20.996], [5.181, 3.382, 20.791], [6.933, 10.043, 21.283], [10.541, 2.085, 18.505], [6.935, 6.232, 22.802], [5.334, 6.788, 17.056], [8.689, 3.377, 20.793], [8.686, 5.905, 20.991], [10.174, 0.617, 16.952], [5.363, 3.346, 18.662], [5.182, 2.132, 22.375], [5.186, 7.378, 22.381], [10.434, 6.23, 22.807], [10.435, 4.792, 21.279], [8.449, 1.765, 17.12], [1.685, 7.377, 22.386], [6.97, 4.656, 19.141], [6.936, 8.674, 22.755], [3.342, 9.942, 19.114], [5.184, 8.631, 20.799], [6.931, 0.986, 22.804], [1.629, 8.651, 18.671], [8.588, 7.052, 16.702], [0.827, 10.208, 12.755], [1.875, 3.253, 15.385], [1.959, 9.175, 14.692], [5.946, 4.184, 16.872], [10.576, 7.344, 18.369], [9.172, 3.486, 15.484], [5.244, 2.18, 14.364], [10.429, 2.104, 15.573], [5.189, 9.73, 11.488], [6.829, 0.235, 15.582], [8.795, 4.472, 17.114], [9.63, 10.266, 13.541], [7.882, 8.772, 15.346], [7.109, 1.547, 14.398], [5.55, 4.02, 15.036], [10.137, 9.864, 15.233], [4.294, 10.17, 13.419]]}, "run_times": ["melt and quench of 2 cells with the learned potential PET-MAD, 64 runs (162 atoms): 1,924 to 5,153 s each on 4 vCPUs (AMD EPYC, Intel Xeon).", "r²SCAN relaxation, 127 runs (162 atoms): 104 to 951 s each on 16 vCPUs (AMD EPYC, Intel Xeon).", "HSE06 single point, 4 runs (162 atoms): 453 to 1,264 s each on 16 vCPUs (AMD EPYC, Intel Xeon)."]}